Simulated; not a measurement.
{"formula": "Gd2Hf2O7", "space_group": "C2/m", "property": "altermagnetism and spin splitting", "method": {"name": "r²SCAN", "program": "dft", "known_error": "Its classing of a given order agreed with a second analysis for all 137 antiferromagnets in our tests, so it is as sure as the calculated order and structure."}, "notes": ["The values leave out spin–orbit coupling.", "The remaining notes are on the crystal's structure and ground state.", "The gap in r²SCAN is typically 20 to 30% too narrow, by our tests.", "r²SCAN can choose the wrong magnetic order, or give one to a crystal that really has none."], "structure": {"cell": {"a": 6.945, "b": 9.613, "c": 5.563, "beta": 100.14}, "sites": [["Gd", "4g", 0, 0.3085, 0], ["Hf", "4i", 0.2558, 0, 0.3999], ["O", "2c", 0, 0, 0.5], ["O", "4i", 0.4417, 0, 0.7254], ["O", "8j", 0.2316, 0.1703, 0.202]], "relaxed_in": "r²SCAN", "starting_structure": "a calculated one from the Alexandria database"}, "values": {"is_altermagnet": false, "largest_spin_moment_within_a_sphere_μB": 6.84}, "ground_state": {"method": "r²SCAN", "program": "dft", "energy_above_hull_meV_per_atom": 117, "magnetic_order": "antiferromagnetic"}, "notes_on_the_results": {"notes": ["In the calculated order, spins are opposed in all of the Gd–Gd pairs at 3.65 Å and in all at 3.68 Å. The real crystal's pattern can be another.", "It isn't an altermagnet, since an inversion takes one spin's atoms to the other's, which makes the two spins' bands the same at every k-point. None of the orders that were searched is one.", "The remaining notes are on the crystal's structure and ground state.", "The crystal lies 117 meV per atom above another structure of this formula, one from the Materials Project in space group Fd-3m."]}}